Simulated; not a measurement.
{"formula": "KI", "space_group": "Fm-3m", "property": "the optical frequencies, with the atoms that move in each", "method": {"name": "lattice dynamics at Γ, starting from the crystal as relaxed in r²SCAN0", "program": "our DFT code", "run_in": "r²SCAN0", "as_run": ["Our DFT code calculated the vibrations at Γ by perturbation theory in r²SCAN0, for the relaxed crystal."], "in_general": "The harmonic frequencies at the zone centre of the primitive cell are calculated in the ground state's own method and magnetic order, for a metal or an insulator. They leave out the longitudinal shift, anharmonicity and the rest of the zone, so they can't show that a crystal is stable. Against 15 or more crystals' measurements, r²SCAN's and HSE06's highest frequency was typically 2 or 3% off, more if soft. Our DFT code gives the force constants, or VASP the forces on displaced atoms, from which our own scripts take them. The scripts impose the crystal's symmetry and the acoustic sum rule, and find the modes."}, "notes": ["Our DFT code calculated the vibrations at Γ by perturbation theory in r²SCAN0, for the relaxed crystal."], "values": {"lowest_optical_vibration_at_Γ_in_cm⁻¹": 100, "highest_vibration_at_Γ_without_the_longitudinal_shift_in_cm⁻¹": 100}, "structure": {"cell": {"a": 7.09}, "sites": [["K", "4a", 0, 0, 0], ["I", "4b", 0.5, 0.5, 0.5]], "relaxed_in": "r²SCAN0", "starting_structure": "a measured one from the Crystallography Open Database"}, "notes_on_the_results": {"notes": ["Optical vibrations at Γ in cm⁻¹: 100 (×3). Its kinetic energy is 76% K and 24% I. In a polar crystal these are the transverse frequencies.", "Each element's frequency in cm⁻¹, if one of its atoms moved in every primitive cell, all in step, with the other atoms held, as a root mean square over sites and directions: K 87 and I 49. The root mean square of all the frequencies at Γ, with the three acoustic ones as zero, is 71 cm⁻¹."]}, "run_times": {"this_calculation": ["Our DFT code, r²SCAN0 DFPT Γ-point phonons with their ground state (2 atoms, 5×5×5 k-mesh): 31 s on 16 vCPUs (Intel Xeon)."]}}